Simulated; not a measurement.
{"formula": "RbErS2", "space_group": "R-3m", "property": "orbital make-up of the electronic states", "method": {"name": "r²SCAN+rVV10, with Löwdin's projections of the states", "program": "our DFT code", "known_error": "In our tests on 61 crystals, our DFT code and VASP agreed within 0.05 eV on a centre and 1 point on a share nine times in ten, but another choice of orbitals often changes a share by 10 to 60% of itself, and typically moves a centre by 0.1 eV, or by 0.3 for an early metal's d and 0.7 for a metal's p."}, "notes": ["Our DFT code projects the states on free atoms' orbitals, made orthogonal by Löwdin's method, and our own script averages over energy, so counts and shares are approximate.", "A shell's centre is the mean energy of the middle 80% of its filled states, over all its element's atoms, and its marks are the means around their 10% and 90% points. Its count includes its share of the bonds, so a formally empty shell has one too.", "Energies are from the valence-band top, and states are counted down to −17 eV. A shell may have gaps between its marks, so its centre is a mean and needn't be a level. Weight in a distant band can pull a mark far out, and the centre too.", "The shares of the highest filled and the lowest empty state are means over any states that are degenerate with them. Those within 0.3 eV can differ, since a flatter band nearby can outweigh that state.", "The rest of the states lies in shells that aren't named, such as most elements' outer s, or in no orbital, as between the atoms. Most metals' empty p shells aren't projected on, so their neighbours' counts and shares take in part of that weight.", "The d shell of Er is wide enough to take in part of the neighbours' states, so its weight in the filled states can be too high.", "These states are calculated without spin–orbit coupling, which would split Rb 4p.", "The remaining notes are on the crystal's structure and ground state.", "Er is calculated as trivalent, with its 4f electrons held in the core, so their moment and levels are left out. Its PAW file is pslibrary's, regenerated with an added f projector that was set by agreement with VASP.", "The gap in r²SCAN+rVV10 is usually too narrow, but the 4f levels that are left out, above all Pr's and Tb's, can really lie inside a wide gap, and make the real one narrower still."], "structure": {"cell": {"a": 3.998, "c": 22.811}, "sites": [["Rb", "3a", 0, 0, 0], ["Er", "3b", 0, 0, 0.5], ["S", "6c", 0, 0, 0.2307]], "relaxed_in": "r²SCAN+rVV10", "starting_structure": "a measured one from the Crystallography Open Database"}, "values": {"filled_shells": {"Rb 4p": {"electrons_per_atom": 6.0, "centre_eV": -10.21, "lower_mark_eV": -10.9, "upper_mark_eV": -9.9}, "Er 5d": {"electrons_per_atom": 1.8, "centre_eV": null, "lower_mark_eV": null, "upper_mark_eV": -1.2}, "S 3p": {"electrons_per_atom": 4.9, "centre_eV": -1.5, "lower_mark_eV": -2.7, "upper_mark_eV": -0.5}}, "shares_within_0.3_eV_of_the_valence_band_top_percent": {"S 3p": 96, "Er 5d": 2, "the rest": 2}, "shares_within_0.3_eV_of_the_conduction_band_bottom_percent": {"Er 5d": 69, "S 3p": 7, "the rest": 24}, "shares_of_the_highest_filled_state_percent": {"S 3p": 99, "the rest": 1}, "shares_of_the_lowest_empty_state_percent": {"Er 5d": 69, "S 3p": 6, "the rest": 25}}, "ground_state": {"method": "r²SCAN+rVV10", "program": "our DFT code", "energy_above_hull_meV_per_atom": 0, "magnetic_order_without_4f_moments": "none"}, "notes_on_the_results": {"notes": ["Part of Er 5d lies far down, among the s bands, which pull its lower mark down to −11.3 eV, and can pull its centre too, which comes out at −3.04 eV, so neither is given as a value.", "The highest energy at which Rb 4p holds most of the states is −9.66 eV, and the next band begins 6.30 eV above that."]}, "run_times": {"this_property": ["Our DFT code, r²SCAN+rVV10 single point with density of states (4 atoms, 8×8×8 k-mesh, 16×16×16 k-mesh for the density of states): 11 s on 16 vCPUs (AMD EPYC)."]}}